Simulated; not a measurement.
{"formula": "Ba2Ir3O9", "space_group": "I23", "property": "surface energy and work function", "of": {"face": "(1 0 0)", "termination": "half a plane of Ba, with half a plane of O at 0.15 Å, half a plane of O at 1.00 Å, half a plane of Ba at 1.15 Å and IrO2 at 1.45 Å beneath it as cut"}, "method": {"name": "r²SCAN on a slab", "program": "dft", "known_error": "In our r²SCAN tests on four faces of Fe and Ni, work functions were 0.25 to 1.0 eV too low, and Fe's mean surface energy matched measurement; other magnets' are untested."}, "notes": ["The slab was started in the crystal's magnetic order, and no other was tried at the face.", "The surface stress is rough: in our test on one face of a metal, it went from 0.8 to 1.9 N/m with the mesh and the thickness.", "The moments are sizes, for each element's outermost atoms, however deep those lie. Each is within a sphere whose radius is about 0.4 of its atom's shortest bond, so a change in that bond at the face changes the value by that alone.", "The cut isn't flat, but goes round some atoms.", "The cut breaks 15.7 Ba–O (2.61 to 3.00 Å) and 4.5 Ir–O (1.95 to 1.98 Å) bonds per nm², for the two new faces together.", "The slab is bare and stoichiometric. A learned potential (PET-OMat) chose its cut and starting positions, from which r²SCAN relaxed it. A reconstruction may have been missed, and no other thickness was tried.", "The values leave out spin–orbit coupling.", "The remaining notes are on the crystal's structure and ground state.", "Without a U, r²SCAN can turn an insulating oxide or halide with moments into a metal.", "The magnetic orders were compared without spin–orbit coupling, which is strong on Ir, and can change which is lowest.", "r²SCAN can give a metal moments that are too large, or that the real one lacks, and can choose the wrong order."], "structure": {"cell": {"a": 9.452}, "sites": [["Ba", "8c", 0.1893, 0.1893, 0.1893], ["Ir", "12e", 0.3433, 0.5, 0], ["O", "12d", 0.3597, 0, 0], ["O", "24f", 0.0155, 0.3425, 0.7054]], "relaxed_in": "r²SCAN", "starting_structure": "a calculated one from the Materials Project", "slab": {"atoms": 112, "thickness_A": 18.9, "surface_cell": {"a": 9.45, "b": 9.45, "gamma": 90.0}}}, "values": {"surface_energy_J_per_m2": 1.04, "work_function_eV": 3.14, "tensile_surface_stress_averaged_over_directions_N_per_m": 0.8, "outer_atoms_move_out_from_slab_middle_A": {"Ba": -0.25}, "moment_within_spheres_of_topmost_atoms_μB": {"Ir": 0.17}, "their_moment_within_spheres_in_the_crystal_μB": {"Ir": 0.33}}, "ground_state": {"method": "r²SCAN", "program": "dft", "energy_above_hull_meV_per_atom": 0, "magnetic_order": "antiferromagnetic"}, "notes_on_the_results": {"notes": ["The remaining notes are on the crystal's structure and ground state.", "Spin–orbit coupling takes the ground state's largest spin moment from 0.33 to 0.16 μB."]}, "run_times": {"this_property": ["The learned potential PET-OMat, first guess at the structure, which DFT may not use (56 atoms): 8 s on 4 vCPUs (Intel Xeon).", "The learned potential PET-OMat, screening and relaxations of candidate slabs, 6 runs: from 8 s (at most 96 atoms) to 5.6 min (at most 156 atoms, 3 faces) on 16 vCPUs, summing to 12 min.", "r²SCAN relaxation in a fixed cell, 3 runs (112 atoms, spin-polarised, cell with vacuum): from 94 min (12 k-points, 8 steps) to 2.0 h (12 k-points, 16 steps) on 32 vCPUs (AMD EPYC), summing to 5.2 h.", "r²SCAN relaxation in a fixed cell, 2 runs (112 atoms, 9 k-points, spin-polarised, cell with vacuum): 57 min (7 steps) and 95 min (11 steps) on 16 vCPUs (AMD EPYC).", "r²SCAN single point, 6 runs (spin-polarised): from 11 min (112 atoms, 25 k-points, cell with vacuum) to 2.0 h (112 atoms, 30 k-points, cell with vacuum) on 32 vCPUs, summing to 7.6 h.", "r²SCAN single point, 2 runs (56 atoms, spin-polarised): 12 min (252 k-points) and 18 min (300 k-points) on 16 vCPUs (AMD EPYC).", "r²SCAN relaxation in a fixed cell, with its SCF unconverged, 2 runs (112 atoms, 12 k-points, spin-polarised, cell with vacuum): 52 to 98 min each on 32 vCPUs.", "r²SCAN relaxation in a fixed cell, out of memory (112 atoms, 12 k-points, spin-polarised, cell with vacuum): 4 s on 32 vCPUs (AMD EPYC).", "r²SCAN single point, with its SCF unconverged (112 atoms, 25 k-points, spin-polarised, cell with vacuum): 38 min on 32 vCPUs (AMD EPYC).", "Together these used 562 vCPU-hours.", "These runs were for 6 cuts of its faces together."]}}